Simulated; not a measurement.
{"formula": "YCuMgSe3", "space_group": "P2_1/m", "property": "dielectric response", "method": {"name": "r²SCAN perturbation theory, at 0 K", "program": "dft", "known_error": "In our tests against measurements, in r²SCAN, electronic permittivities over 5, in transition metals' compounds, were typically 16% too high (12 crystals), and static ones under 20 in those compounds were 13% off (10, mostly measured at room temperature)."}, "notes": ["In our tests on crystals that have gaps under 1.5 eV and no Pb or Bi, the electronic permittivity was up to 40% off.", "Our six compounds of Cu had electronic permittivities 15 to 38% too high.", "The indices and the reflectance, at normal incidence, hold well below the gap and above the vibrations, and the polarisability is by Clausius and Mossotti's relation. A single permittivity is a mean over directions, and the single index and the reflectance follow from the mean electronic permittivity. The principal indices are listed lowest first, and the birefringence is their spread.", "Tensors have x along a and y in the plane of a and b, and a Born tensor is that of the atom at its site's listed position, with a row for each direction of the field. An element's sites are numbered in the structure's order.", "The listed frequencies are harmonic, at Γ and transverse, with each degenerate set given once. Stability away from Γ wasn't calculated.", "The remaining notes are on the crystal's structure and ground state.", "r²SCAN puts Cu's and Ag's filled d levels too high, so such a compound's gap is typically 0.6 to 1.1 eV too narrow, and can close."], "caution": "Some of these results are doubtful; see the notes after them.", "structure": {"cell": {"a": 7.86, "b": 3.864, "c": 8.672, "beta": 102.26}, "sites": [["Y", "2e", 0.185, 0.25, 0.2451], ["Cu", "2e", 0.0768, 0.25, 0.5764], ["Mg", "2e", 0.6618, 0.25, 0.1612], ["Se", "2e", 0.0919, 0.25, 0.8615], ["Se", "2e", 0.5824, 0.25, 0.8463], ["Se", "2e", 0.7506, 0.25, 0.4873]], "relaxed_in": "r²SCAN", "starting_structure": "a calculated one from the Alexandria database"}, "values": {"static_permittivity": 17.7, "electronic_permittivity": 7.73, "ionic_permittivity": 9.96, "refractive_index": 2.78, "principal_refractive_indices": [2.609, 2.837, 2.89], "birefringence": 0.281, "reflectance_below_the_gap": 0.222, "electronic_polarisability_Å3_per_formula_unit": 21.3, "static_permittivity_tensor": [[15.8, 0, -1.5], [0, 20.2, 0], [-1.5, 0, 17.1]], "electronic_permittivity_tensor": [[7.08, 0, -0.51], [0, 8.35, 0], [-0.51, 0, 7.77]], "born_charges_e": [{"site": "Y", "mean": 4.01, "tensor": [[3.41, 0, -0.75], [0, 4.77, 0], [-0.49, 0, 3.87]]}, {"site": "Cu", "mean": 0.61, "tensor": [[0.5, 0, 0.06], [0, 0.82, 0], [0.06, 0, 0.51]]}, {"site": "Mg", "mean": 2.54, "tensor": [[2.77, 0, 0.21], [0, 2.43, 0], [0.23, 0, 2.42]]}, {"site": "Se1", "mean": -2.43, "tensor": [[-2.19, 0, -0.17], [0, -2.57, 0], [-0.17, 0, -2.54]]}, {"site": "Se2", "mean": -2.55, "tensor": [[-3.06, 0, 0.45], [0, -2.82, 0], [0.32, 0, -1.78]]}, {"site": "Se3", "mean": -2.18, "tensor": [[-1.43, 0, 0.2], [0, -2.63, 0], [0.06, 0, -2.49]]}], "infrared_active_frequencies_cm-1": [55, 65, 97, 114, 118, 126, 131, 147, 163, 170, 179, 187, 193, 223, 250], "permittivity_that_each_adds": [0.23, 0.06, 0.37, 0.76, 0.46, 0.1, 1.42, 0.97, 0.61, 1.52, 0.63, 1.9, 0.1, 0.55, 0.28], "other_optical_frequencies_cm-1": [68, 71, 83, 100, 104, 112, 123, 134, 143, 156, 170, 175, 185, 193, 194, 200, 219, 254], "highest_polar_longitudinal_frequency_cm-1": 278}, "ground_state": {"method": "r²SCAN", "program": "dft", "energy_above_hull_meV_per_atom": 24, "magnetic_order": "none"}, "notes_on_the_results": {"notes": ["The k-mesh may be coarse for the vibrations. It wasn't refined further, since a small error in their forces would change the static permittivity by under 4%.", "The least direct gap is only 1.00 eV in r²SCAN, whose gaps are usually too narrow, so the electronic permittivity and the figures that grow with it may be too large. In our tests r²SCAN's ε∞ was 7% above measurement in GaAs, but 29% in Cu₂O, whose band edge has d states.", "Of the 9.96 that the ions add to the mean permittivity, 1.90 comes from the vibration at 187 cm⁻¹ (kinetic energy 71% Mg and 25% Se), 1.52 from that at 170 cm⁻¹ (54% Se and 39% Y) and 1.42 from that at 131 cm⁻¹ (51% Y, 32% Se and 13% Mg). The lowest vibration that adds 0.1 or more is at 55 cm⁻¹ (48% Se, 38% Cu and 12% Y), and adds 0.23. The polar vibrations' mean frequency, weighted by what each adds and taken over inverse squares, is 138 cm⁻¹.", "The lowest optical vibration's kinetic energy is 48% Se, 38% Cu and 12% Y, and the highest one's 87% Mg.", "The structure's symmetry forbids piezoelectricity."]}, "run_times": {"this_property": ["r²SCAN DFPT Γ-point phonons, permittivity and Born charges with their ground state (12 atoms, 80 k-points, further k-points of its own for the field's response): 2.8 min on 16 vCPUs (Intel Xeon)."]}}